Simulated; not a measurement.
{"formula": "TlCdPuBr6", "space_group": "P-31c", "property": "relaxed structure and formation energy", "method": {"name": "r²SCAN+U (U = 1 eV on Pu)", "program": "dft", "known_error": "On 18 oxides and halides of Np and Pu in our tests, each left out of the fit of its elements' energies, it missed measured formation enthalpies by 0.04 eV per atom on average, but, partly against estimated enthalpies, it put some halides 0.05 to 0.27 too low."}, "notes": ["A learned potential took the relaxation's first steps, and DFT finished it. No distortion of lower symmetry was looked for, except any that an order of spins or orbitals brings, so the crystal may be unstable against one.", "The values with spin–orbit coupling rest on a further run, with no atom moved and the spins started along c. All the others leave it out.", "The hull is built from a list of measured and predicted phases of these elements, in the same method. Most of those were relaxed by a learned potential and then loosely by DFT, which in a few left the potential's cell as it was.", "The energies of the metals with a U, and of O₂, F₂ and Cl₂, each have a shift that is fitted to measured formation enthalpies.", "The density takes Pu's mass number as 244.", "Our list of phases has no other structure of this formula, so none was compared.", "The moments on plutonium are the spins alone, without the orbital moment, which opposes the spin and is usually as large or larger. The real moments on plutonium, and their order, may be quite different, or they may vanish. With five 5f electrons plutonium's real moment is about 1 μB at most, and with six it is zero, so a larger spin here doesn't mean a larger real moment.", "Plutonium has no stable isotope, so this crystal is radioactive.", "The formation energy isn't corrected for spin–orbit coupling.", "In our tests on NpO₂ and PuO₂, the gap in r²SCAN+U was 0.9 to 1.4 eV too narrow (against the measured gaps in McCleskey et al., J. Appl. Phys. 113, 013515, 2013).", "With spin–orbit coupling a gap in r²SCAN+U is usually too narrow, so it needn't be nearer the real one than the gap without.", "r²SCAN+U can choose the wrong magnetic order, or give one to a crystal that really has none."], "caution": "Some of these results are doubtful; see the notes after them.", "structure": {"cell": {"a": 7.348, "c": 14.271}, "sites": [["Tl", "2b", 0, 0, 0], ["Cd", "2c", "1/3", "2/3", 0.25], ["Pu", "2d", "2/3", "1/3", 0.25], ["Br", "12i", 0.0106, 0.3724, 0.1362]], "relaxed_in": "r²SCAN+U (U = 1 eV on Pu)", "before_relaxation": {"source": "a calculated one from the Alexandria database", "space_group": "P-31c", "cell": {"a": 7.426, "c": 14.35}, "sites": [["Tl", "2b", 0, 0, 0], ["Cd", "2c", "1/3", "2/3", 0.25], ["Pu", "2d", "2/3", "1/3", 0.25], ["Br", "12i", 0.007, 0.372, 0.1373]]}}, "values": {"formation_energy_eV_per_atom": -1.445, "energy_above_hull_meV_per_atom": 31, "band_gap_eV": 1.98, "gap_is_direct": true, "least_direct_gap_eV": 1.98, "density_g_per_cm3": 5.18, "volume_Å3_per_atom": 37.08, "magnetic_order": "ferromagnetic", "kind_of_order_is_decided_in_this_method": false, "net_moment_μB_per_formula_unit": 5.0, "band_gap_with_spin_orbit_eV": 1.82, "dimensions_of_bonding": 3, "is_polar": false, "nearest_neighbours_Å": {"Cd–Br": 2.79, "Pu–Br": 2.9, "Tl–Br": 3.33}, "neighbours": {"Tl": "6 Br at 3.33 Å [TlBr₆ octahedron]", "Cd": "6 Br at 2.79 Å [CdBr₆ octahedron, angles 85 to 96°]", "Pu": "6 Br at 2.90 Å [PuBr₆ octahedron, angles 82 to 96°]", "Br": "1 Cd at 2.79 Å, 1 Pu at 2.90 Å and 1 Tl at 3.33 Å"}, "lowest_mixture_of_other_formulas": [{"formula": "Tl2PuBr5", "space_group": "Pnma", "share_of_atoms": 0.444, "formation_energy_eV_per_atom": -1.531, "structure_is_from": "Alexandria"}, {"formula": "CdBr2", "space_group": "P6_3mc", "share_of_atoms": 0.333, "formation_energy_eV_per_atom": -1.066, "structure_is_from": "the Materials Project"}, {"formula": "PuBr3", "space_group": "C2/m", "share_of_atoms": 0.222, "formation_energy_eV_per_atom": -1.983, "structure_is_from": "the Materials Project"}], "energy_above_that_mixture_meV_per_atom": 31}, "notes_on_the_results": {"notes": ["Through its 6 Br, Tl shares corners with 6 Cd and 6 Pu. Through its 6 Br, Cd shares edges with 3 Pu, and corners with 6 Tl. Through its 6 Br, Pu shares edges with 3 Cd, and corners with 6 Tl.", "The formation energy is relative to hcp Tl, hcp Cd, Pu's fitted energy and solid Br₂.", "The magnetic order is undecided, since the lowest states are too close to rank with confidence. The spins lie 7.3 Å or more apart and hardly couple, so they would be paramagnetic at all but the lowest temperatures.", "An order of the f orbitals strains the crystal by up to 0.3% and shifts atoms by up to 0.02 Å, which is averaged out in the structure that is given.", "Occupations of the f shells' natural orbitals, out of 1 for each spin, with U = 1 eV on Pu: Pu, majority 1.00, 0.99 × 4, 0.08, 0.07 and minority 0.04 × 2, 0.03, 0.01 × 3, 0.00. These 5f orbitals are found without spin–orbit coupling, which would mix them, so the real states are combinations of them.", "The electrons with a U may settle in several states, and this is the lowest that a search found in this cell. The orbitals with a U have less symmetry than the starting structure, and the atoms were free to follow.", "The band gap is direct, at M. Both edges of the gap belong to the majority spin."]}, "run_times": {"relaxation_and_ground_state": ["The learned potential PET-OMat, first guess at the structure, which DFT may not use (18 atoms): 22 s on 4 vCPUs (AMD EPYC).", "r²SCAN+U single point, 18 runs (spin-polarised): from 50 s (18 atoms, 8 k-points, light settings) to 20 min (18 atoms, 18 k-points) on 4 vCPUs (Intel Xeon), summing to 75 min.", "r²SCAN+U single point, 5 runs (36 atoms, spin-polarised, light settings): from 15 s to 41 s (both of those: 9 k-points) on 16 vCPUs, summing to 2.7 min.", "r²SCAN+U search for the lowest filling of the orbitals, 3 runs (18 atoms, 4 k-points, spin-polarised, light settings): 28 s to 8.3 min each on 4 vCPUs (Intel Xeon), summing to 17 min.", "r²SCAN+U relaxation, 5 runs (18 atoms, spin-polarised): from 94 s (18 k-points, 8 steps) to 15 min (18 k-points, 11 steps) on 16 vCPUs, summing to 27 min.", "r²SCAN+U single point with band energies, 3 runs (18 atoms, spin-polarised): from 39 s (8 k-points, bands at 11 k-points) to 2.0 min (60 k-points, bands at 25 k-points) on 16 vCPUs, summing to 3.5 min.", "r²SCAN+U+SOC single point with band energies, 2 runs (18 atoms, 8 k-points): 1.9 min (bands at 11 k-points) and 11 min (with a search for the band edges over many further k-points) on 16 vCPUs (AMD EPYC).", "Together these used 18 vCPU-hours."]}}